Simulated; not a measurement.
{"formula": "LaIn6Sn", "space_group": "Cmmm", "property": "Mössbauer parameters", "of": {"nucleus": "119Sn"}, "method": {"name": "r²SCAN", "program": "dft", "known_error": "In our tests its isomer shifts missed 27 measured ones by 0.12 mm/s on average, and its splittings were typically a quarter off, and too large for tin(II)."}, "notes": ["The parameters are for atoms at rest. Velocities are for the γ ray of 23.87 keV. The splitting has the sign of eQVzz, for the excited level's tabulated quadrupole moment Q of −132 mb (Stone, IAEA, INDC(NDS)-0833, 2021).", "The isomer shift is against CaSnO₃ or SnO₂, from the density at the nucleus by a straight line that is fitted to the measured shifts of 27 sites. How well it ranks similar crystals hasn't been tested.", "Spin–orbit coupling is left out, which can move the gradients at and beside In and Sn. In our tests it moved some heavy elements' by next to nothing, and Bi's in Bi₂Se₃ by over half.", "The remaining notes are on the crystal's structure and ground state.", "r²SCAN puts grey tin, the reference for Sn, about 0.1 eV per atom too far below white tin, the metal (against the real difference in Mehl et al., arXiv:2010.07168). So a metal's formation energy can be about 0.1 eV too high for each Sn atom, as our fit to measured intermetallics also finds, with a wide scatter. That changes its energy above the hull only where elemental Sn is a competing phase."], "structure": {"cell": {"a": 6.974, "b": 11.303, "c": 5.489}, "sites": [["La", "2a", 0, 0, 0], ["In", "4e", 0.25, 0.25, 0], ["In", "4h", 0.2909, 0, 0.5], ["In", "4j", 0, 0.2173, 0.5], ["Sn", "2b", 0.5, 0, 0]], "relaxed_in": "r²SCAN", "starting_structure": "a calculated one from the Alexandria database"}, "values": {"sites": {"Sn": {"isomer_shift_mm_per_s": 2.38, "quadrupole_splitting_mm_per_s": 1.22, "Vzz_1e21_V_per_m2": -14.7, "asymmetry": 0.06, "Vzz_axis": "along a"}}}, "ground_state": {"method": "r²SCAN", "program": "dft", "energy_above_hull_meV_per_atom": 76, "magnetic_order": "none"}, "notes_on_the_results": {"notes": ["By Löwdin's projections, Sn's valence shell holds 1.43 s and 2.46 p electrons, of which the p orbital along the axis of Vzz holds 0.93 electrons, and the two across it 0.77 each on average. These counts move charge from anions to cations, so they compare only between sites with like neighbours, and to about 0.03 electron. In our tests an imbalance of under 0.2 electron followed the gradient poorly. In a few test crystals an s electron was worth about +3.6 mm/s of shift, and a p electron −0.4."]}, "run_times": {"this_property": ["r²SCAN single point with electric field gradients, 2 runs (8 atoms): 14 s (864 k-points) and 31 s (1,920 k-points) on 16 vCPUs (Intel Xeon).", "r²SCAN single point (8 atoms, 420 k-points): 42 s on 4 vCPUs (Intel Xeon).", "Together these used 15 vCPU-minutes."]}}